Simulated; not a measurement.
{"property": "capture of carriers at a defect's level", "host": "wurtzite AlN", "formula": "AlN", "space_group": "P6_3mc", "defect": "Ti on a site of Al next to Zr on a site of Al", "symbol": "Ti_Al–Zr_Al", "level": "(+2/+1)", "series": ["Capture at the levels of Ti_Al–Zr_Al in wurtzite AlN", "Capture at the (+2/+1) level of Ti_Al in wurtzite AlN, alone and with a neighbouring defect", "Capture at the (+2/+1) level of Zr_Al in wurtzite AlN, alone and with a neighbouring defect"], "method": "Every value is calculated by DFT, and not measured, in our plane-wave PAW DFT code. Each is under its method's name: the screened hybrid HSE06; DD-r²SCAN, which is r²SCAN with a share of 1/ε∞ = 0.236 of unscreened exact exchange; the middle-range hybrid HISS; or plain r²SCAN, whose gap is too narrow. The cell has 160 sites, on r²SCAN's lattice, with one mean-value k-point and smooth cutoffs centred on 480 eV (HSE06 and HISS) and 510 eV (DD-r²SCAN and r²SCAN). Each charge's start came from a search of many sites, shapes and spins in r²SCAN and HSE06, on an earlier build. HSE06 relaxed those starts. To find two states that a downhill path joins, one charge's structure is then given the other charge and relaxed. Each method relaxed both states at those spins, and followed each along the line through the minima, with closed shells kept unpolarised. Lower electronic states were searched for at both minima's structures, and not at the other points. The points take a looser SCF tolerance than the default, which moved a test's energy by under 0.2 meV. Where the carrier leaves its orbital on the defect, the difference of the two curves is extended as a straight line. Levels have Kumagai and Oba's correction (Phys. Rev. B 89, 195205), and count from that method's own band edges. The ions beyond the cell are added, as a second vibration that a point charge displaces, to the relaxation energies, Huang–Rhys factors, light, barriers and cross-sections. Cross-sections follow Alkauskas, Yan and Van de Walle (Phys. Rev. B 90, 075202), on each method's anharmonic curves. All take HSE06's electron–phonon coupling with the bands within 26 meV of the edge, uncorrected for the cell's charge, and a point charge's Sommerfeld factor at HSE06's harmonic mean mass. That analysis is by our own code. There is no spin–orbit coupling, dispersion term, vibrational entropy or narrowing of the gap by vibrations.", "lab_check": {"result": "This kind missed most of the marks that were set before it was compared with measurements. Only its levels passed. The figures are HSE06's, mostly for Si, Ge and GaN, and no gate oxide or silicon nitride was checked.", "levels": "Passed in HSE06 and DD-r²SCAN, and missed in the other two. 55 of 57 were found, and missed by 0.13 eV on average (10% of the gap), and by up to 0.67. DD-r²SCAN's missed by 0.13, HISS's by 0.18 and r²SCAN's by 0.28. Differences within a host missed by 0.14 eV, which is 90% of their mean size, though those over 0.2 eV had the right sign in 93% of pairs. The only three in oxides (Ga₂O₃ and ZnO) were all about 0.4 eV too shallow (34 to 71% of their depth). HSE06's gaps of GaN and AlN are 8% too narrow, and the other hybrids' 5 to 16% too wide. Oxides' gaps may be further off.", "relaxation_energies": "Missed. 20 were too large by 0.17 eV on average (53% of the measured mean), as an offset and not a factor, and the other hybrids' were larger still. In GaN about 0.07 eV of that comes from how the measured ones are defined. Changes within a host were good to 28%, and those over 0.1 eV had the right sign in 96% of pairs. Ten phonon energies were 37% too low, largely as they leave out the ions beyond the cell.", "light": "Missed. All 16 energies were too low, by 0.45 eV on average (17%; DD-r²SCAN's missed by 12% and HISS's by 11%) and by up to 1.3 in ZnO, though changes over 0.2 eV within a host all had the right sign. Ten widths in GaN were within 11% on average, but their order was unreliable.", "cross_sections": "Missed badly. 30 of 44 got a value. The 16 that release under three times their relaxation energy were off by a median factor of 10, and by up to 10⁵. The other 14 were off by a median factor of about 6,000, and by up to 10¹⁰ or more, nearly all too low, as were all 7 at attractive centres.", "barriers": "Missed. The cross-sections' own had a value for only 11, which missed by 0.02 eV on average, or as much as their size. Of the 16 classical barriers on the curves, 8 were under 0.1 eV, and the rest were 0.12 to 2.3 eV. So a high barrier or a small cross-section here doesn't show that the real capture is slow."}, "known_error": "A random sample, of 69 levels of 25 defects, was repeated in HSE06 in a cell about twice as large, at one k-point. In gaps over 2 eV the levels moved by 0.3% of the gap on average, the relaxation energies by 1.5% of their mean and the barriers by 5% of theirs. In narrower gaps those were 1.3%, 7% and 27%, the last mostly in a few cases. Cross-sections typically moved under twofold, but at worst by over 10⁵ (in Ge). By the later, fuller set of those repeats, about one in nine distances between the minima, and one in seven Huang–Rhys factors, moved by 10% or more. Searching 26 crossings in all coordinates changed their barriers by about 20% of their mean, and lowered 5 by over 0.1 eV. In a small cell, VASP's HSE06 repeated 172 sums of the two relaxation energies to 0.3% of their mean in the wider gaps, and to 0.5% in the narrower. In one more it ended in another electronic state, and was 55% higher. A barrier that rests on an extended curve is rough. Searching 61 defects again, with three times the random moves, found a lower state at 7 of their 183 stable charges (4%).", "definitions": "Q is the mass-weighted distance along the straight line from the higher charge's minimum (x = 0) to the lower's (x = 1). A charge's relaxation energy is its energy at the other's structure above its own minimum. Its phonon energy is from the cell's curvature along Q about that minimum, and its Huang–Rhys factor counts the phonons in its relaxation. A barrier on the curves is the least classical energy at which the two states meet, with the carrier at its band's edge. Tunnelling or a crossing off the line can make a real activation energy far lower, and a repulsive centre's field adds to it. Marcus's is (released − λ)²/4λ, for the mean relaxation energy λ, where the two are within twofold. A capture is inverted if it releases more than the final charge's relaxation energy. Light's energies are vertical ones, between the level and that band's edge. They're given where they lie in the gap and both charges keep the carrier on the defect, and don't show that it glows. A width is at half height, for a Gaussian. It takes one vibration along the line for all those in the cell, and so is narrower than they would give wherever soft and stiff ones both take part. A cross-section is for direct capture by many phonons alone, into one final structure, and is the coefficient over √(3kT/m), with the density-of-states mass. It leaves out capture through excited or hydrogen-like states, other vibrations, Auger capture and light, so a real one can be far larger. The carrier is taken to be in its band, though many oxides trap holes by themselves. A host's atom between the sites, with an empty site beside it, has sometimes just swung aside by about 1 Å, with its bonds whole. A small v is a vacancy.", "notes_with_values_in_HSE06_unless_they_name_another_method": ["Some of these results are doubtful; see the notes after them."], "band_gap_eV": {"HSE06": 5.59, "DD-r²SCAN": 6.65, "HISS": 6.62, "r²SCAN": 4.91}, "level_above_valence_band_eV": {"HSE06": 2.82, "DD-r²SCAN": 3.2, "HISS": 2.98, "r²SCAN": 2.43}, "distance_between_the_minima_u½Å": {"HSE06": 1.32, "DD-r²SCAN": 1.3, "HISS": 1.29, "r²SCAN": 1.46}, "longest_move_of_an_atom_Å": {"HSE06": 0.11, "DD-r²SCAN": 0.1, "HISS": 0.1, "r²SCAN": 0.11}, "part_of_each_relaxation_energy_from_ions_beyond_the_cell_eV": 0.2, "states": [{"charge": 2, "net_spin_μB": 0, "structure_in_HSE06": "One Ti lies on a 4-fold site of Al, with 4 N at 1.89 to 1.93 Å. One Zr lies on a 4-fold site of Al, with 5 N at 2.02 to 2.94 Å. Those two atoms are 3.16 Å apart.", "relaxation_energy_eV": {"HSE06": 0.84, "DD-r²SCAN": 0.89, "HISS": 0.95, "r²SCAN": 0.75}, "phonon_energy_meV": {"HSE06": 58, "DD-r²SCAN": 62, "HISS": 65, "r²SCAN": 48}, "Huang_Rhys_factor": {"HSE06": 13.0, "DD-r²SCAN": 13.0, "HISS": 13.0, "r²SCAN": 13.0}}, {"charge": 1, "net_spin_μB": 1, "structure_in_HSE06": "One Ti lies on a 4-fold site of Al, with 4 N at 1.94 to 2.07 Å. One Zr lies on a 4-fold site of Al, with 5 N at 2.03 to 2.87 Å. Those two atoms are 3.12 Å apart.", "relaxation_energy_eV": {"HSE06": 0.81, "DD-r²SCAN": 0.88, "HISS": 0.95, "r²SCAN": 0.71}, "phonon_energy_meV": {"HSE06": 53, "DD-r²SCAN": 56, "HISS": 59, "r²SCAN": 44}, "Huang_Rhys_factor": {"HSE06": 13.0, "DD-r²SCAN": 14.0, "HISS": 14.0, "r²SCAN": 13.0}}], "electron_capture": {"reaction": "Ti_Al–Zr_Al(+2) + e⁻ → Ti_Al–Zr_Al(+1)", "centre": "attractive", "energy_released_eV": {"HSE06": 2.77, "DD-r²SCAN": 3.44, "HISS": 3.64, "r²SCAN": 2.48}, "barrier_rests_on_an_extended_curve_in": "HSE06, DD-r²SCAN, HISS and r²SCAN", "Marcus's_barrier_eV": {"HSE06": 1.15, "DD-r²SCAN": 1.85, "HISS": 1.9, "r²SCAN": 1.04}, "emitted_light_eV": {"HSE06": 1.96, "DD-r²SCAN": 2.57, "HISS": 2.69, "r²SCAN": 1.76}, "its_width_at_0_K_eV": {"HSE06": 0.55, "DD-r²SCAN": 0.58, "HISS": 0.62, "r²SCAN": 0.5}, "absorbed_light_that_frees_the_carrier_eV": {"HSE06": 3.61, "DD-r²SCAN": 4.34, "HISS": 4.59, "r²SCAN": 3.23}, "doubts_on_the_cross_section": "In HSE06 the capture releases over three times its relaxation energy, where one vibration gives far too little, and other routes usually take over. An attractive centre often captures much faster through its hydrogen-like states.", "direct_multiphonon_cross_section_at_300_K_cm²": {"HSE06": 7.6e-24, "DD-r²SCAN": "under 1e-24", "HISS": "under 1e-24", "r²SCAN": 2.9e-23}, "in_HSE06": {"coupling_eV_per_u½Å": 0.0053, "coupling_taken_at": "Ti_Al–Zr_Al(+1)", "Sommerfeld_factor_at_300_K": 22.0, "coefficient_at_300_K_cm³_per_s": 1.6e-16, "cross_section_cm²": {"150 K": 5.9e-24, "450 K": 2.2e-23}, "its_activation_energy_near_300_K_eV": 0.04}}, "hole_capture": {"reaction": "Ti_Al–Zr_Al(+1) + h⁺ → Ti_Al–Zr_Al(+2)", "centre": "repulsive", "energy_released_eV": {"HSE06": 2.82, "DD-r²SCAN": 3.2, "HISS": 2.98, "r²SCAN": 2.43}, "Marcus's_barrier_eV": {"HSE06": 1.21, "DD-r²SCAN": 1.51, "HISS": 1.09, "r²SCAN": 0.98}, "emitted_light_eV": {"HSE06": 1.99, "DD-r²SCAN": 2.31, "HISS": 2.03, "r²SCAN": 1.68}, "its_width_at_0_K_eV": {"HSE06": 0.56, "DD-r²SCAN": 0.58, "HISS": 0.6, "r²SCAN": 0.51}, "absorbed_light_that_frees_the_carrier_eV": {"HSE06": 3.64, "DD-r²SCAN": 4.08, "HISS": 3.93, "r²SCAN": 3.14}, "doubts_on_the_cross_section": "In HSE06 the capture releases over three times its relaxation energy, where one vibration gives far too little, and other routes usually take over.", "direct_multiphonon_cross_section_at_300_K_cm²": {"HSE06": "under 1e-24", "DD-r²SCAN": "under 1e-24", "HISS": "under 1e-24", "r²SCAN": "under 1e-24"}, "in_HSE06": {"coupling_eV_per_u½Å": 0.014, "coupling_taken_at": "Ti_Al–Zr_Al(+2)", "Sommerfeld_factor_at_300_K": 0.0011}}, "agreement_between_methods": {"the_level_lies": {"in the gap's upper half": "HSE06", "in the gap's lower half": "DD-r²SCAN, HISS and r²SCAN"}, "the_lower_barrier_on_the_curves_is": {"the hole's": "HSE06, DD-r²SCAN, HISS and r²SCAN"}, "the_electron's_capture_is": {"inverted": "HSE06, DD-r²SCAN, HISS and r²SCAN"}, "the_hole's_capture_is": {"inverted": "HSE06, DD-r²SCAN, HISS and r²SCAN"}, "range_of_λ_among_the_hybrids_as_percent_of_its_mean": 14}, "atoms_in_HSE06": {"orbital_that_takes_the_carrier": "By Löwdin's projections at x = 0.5 and one k-point, which can make like atoms differ, it has 74% on Ti1 (mostly d) and 7% on Zr1 (mostly d), and 0% on the half of the atoms that is furthest from the defect.", "bonds_and_near_distances_that_change_most_Å_from_+2_to_+1": ["N3–Ti1 1.929 → 2.068", "N4–Ti1 1.929 → 2.046", "N8–Ti1 2.885 → 2.811", "N4–Zr1 2.938 → 2.872", "Al1–N4 1.995 → 1.935", "N3–Al2 1.929 → 1.875"], "columns": "atom | place at x = 0, in Å from the defect's middle | move to x = 1, in Å | moments at x = 0 and 1, in μB | Bader charges likewise", "nearest_atoms": ["Ti1 | 0.00 -0.93 -1.27 | 0.00 -0.03 -0.04 | 0.00 0.76 | 2.12 1.85", "Zr1 | 0.00 0.93 1.27 | 0.00 -0.02 -0.08 | 0.00 0.05 | 2.35 2.34", "N1 | 1.60 -1.81 -1.76 | 0.07 -0.02 0.00 | 0.00 0.00 | -2.19 -2.28", "N2 | -1.60 -1.81 -1.76 | -0.07 -0.02 0.00 | 0.00 0.00 | -2.19 -2.28", "N3 | 0.00 -1.04 0.65 | 0.00 -0.03 0.10 | 0.00 0.03 | -2.04 -2.12", "N4 | 0.00 0.96 -1.66 | 0.00 0.10 -0.01 | 0.00 0.04 | -2.22 -2.34", "N5 | -1.68 1.90 0.70 | -0.03 0.00 0.00 | 0.00 0.01 | -2.25 -2.27", "N6 | 1.68 1.90 0.70 | 0.03 0.00 0.00 | 0.00 0.01 | -2.25 -2.27", "N7 | 0.00 0.92 3.32 | 0.00 0.00 -0.04 | 0.00 0.00 | -2.26 -2.29", "N8 | 0.00 -0.87 -4.16 | 0.00 0.00 0.04 | 0.00 0.00 | -2.47 -2.47", "Al1 | 0.00 0.95 -3.66 | 0.00 0.02 0.05 | 0.00 0.01 | 2.48 2.48", "Al2 | -1.61 -1.84 1.35 | 0.01 0.00 0.01 | 0.00 0.01 | 2.48 2.48"]}, "curves_in_HSE06": {"columns": "x | Q in u½Å | the cell's energy in eV above its own minimum, of Ti_Al–Zr_Al(+2) | of Ti_Al–Zr_Al(+1). Brackets mark a point that the curve leaves out, as one charge's electrons are changing their state there or before it, and a dash one that wasn't obtained.", "points": ["-1.77 | -2.32 | 2.621 | –", "-1.33 | -1.75 | 1.419 | (3.191)", "-0.90 | -1.18 | 0.617 | (2.188)", "-0.46 | -0.60 | 0.152 | 1.312", "0.00 | 0.00 | 0.000 | 0.614", "0.25 | 0.33 | 0.043 | 0.342", "0.50 | 0.66 | 0.167 | 0.150", "0.75 | 0.99 | 0.367 | 0.037", "1.00 | 1.32 | 0.637 | 0.000", "1.48 | 1.95 | 1.344 | 0.134", "2.03 | 2.68 | 2.401 | 0.588", "2.61 | 3.44 | 3.775 | 1.387", "3.23 | 4.26 | 5.516 | 2.587"]}, "host_crystal": {"primitive_cell_Å": ["3.1071 0.0000 0.0000", "-1.5536 2.6908 0.0000", "0.0000 0.0000 4.9789"], "supercell_matrix": [[-4, 0, 0], [1, -2, 2], [2, 5, 0]], "nearest_image_Å": 12.4, "means_over_directions_in_r²SCAN": {"optical_permittivity": 4.24, "static_permittivity": 8.23, "mean_longitudinal_optical_phonon_meV": 113}, "masses_of_one_band_and_valley_in_HSE06": {"electron": {"density_of_states": 0.3, "harmonic_mean": 0.3}, "hole": {"density_of_states": 1.6, "harmonic_mean": 0.64}}}, "notes_on_the_results": {"notes_with_values_in_HSE06_unless_they_name_another_method": ["In the search for starts this pair at +2 lay above its separated parts at every Fermi level, so there it isn't bound, and would last only while they can't move."]}, "run_times": ["HSE06 relaxation and search for lower electronic states in our DFT code, 3 runs (160 atoms): 16 to 26 s each on one H100.", "HSE06 in our DFT code: both charges' relaxations, the points of both curves, and the searches for lower electronic states (160 atoms): 144 s on one H100.", "HSE06 relaxation of the perfect supercell, and band edges in the primitive cell, in our DFT code (160 atoms): 16 s on one H200.", "HSE06 electron–phonon couplings with the band edges in our DFT code (160 atoms): 87 s on one H100.", "DD-r²SCAN in our DFT code: both charges' relaxations, the points of both curves, and the searches for lower electronic states (160 atoms): 163 s on one H100.", "DD-r²SCAN relaxation of the perfect supercell, and band edges in the primitive cell, in our DFT code (160 atoms): 17 s on one H200.", "HISS in our DFT code: both charges' relaxations, the points of both curves, and the searches for lower electronic states (160 atoms): 227 s on one H100.", "HISS relaxation of the perfect supercell, and band edges in the primitive cell, in our DFT code (160 atoms): 34 s on one H200.", "r²SCAN in our DFT code: both charges' relaxations, the points of both curves, and the searches for lower electronic states (160 atoms): 492 s on 32 vCPUs (Intel Xeon 6975P-C).", "r²SCAN relaxation of the perfect supercell, and band edges in the primitive cell, in our DFT code (160 atoms): 12 s on one H200."]}